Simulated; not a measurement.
{"formula": "Ba5Se4S", "space_group": "Immm", "property": "point defect", "of": {"defect": "N on S's site"}, "method": {"name": "HSE06 supercell at one k-point, with the atoms held where r²SCAN+rVV10 left them after a search in PBEsol, and corrected for its size", "program": "VASP 6.6.1, with our DFT code for the band gap and the permittivities, and pydefect 0.10.1 for the correction"}, "notes": ["Charges from +3 to −1 were calculated, in a supercell of 50 atoms whose images lie 11.4 Å apart. There, at one mean-value k-point, away from Γ, VASP relaxed 19 defect structures with PBEsol, and then, with r²SCAN+rVV10, the best at each charge that the defect held. A relaxation stops, often at its first step in the second functional, once it is predicted to gain under 4 meV more in the first or 8 meV in the second, and that gain is counted. One that runs out of steps may have up to 50 meV left. The size correction (after Kumagai and Oba) uses a static permittivity of 12.1 to 12.5 by axis.", "The remaining notes are on the crystal's structure and ground state.", "The gap in r²SCAN+rVV10 is typically 20 to 30% too narrow, by our tests."], "caution": "Some of these results are doubtful; see the notes after them.", "structure": {"cell": {"a": 4.64, "b": 6.57, "c": 23.216}, "sites": [["Ba", "2a", 0, 0, 0], ["Ba", "4i", 0, 0, 0.2007], ["Ba", "4i", 0, 0, 0.4036], ["Se", "4j", 0.5, 0, 0.0996], ["Se", "4j", 0.5, 0, 0.3016], ["S", "2d", 0.5, 0, 0.5]], "relaxed_in": "r²SCAN+rVV10", "starting_structure": "a calculated one from the Alexandria database"}, "values": {"host_band_gap_eV": 2.84, "stable_charges": null, "transition_levels": [{"charges": "+2/0", "above_valence_band_eV": null, "below_conduction_band_eV": null}, {"charges": "0/-1", "above_valence_band_eV": 1.87, "below_conduction_band_eV": 0.97}]}, "ground_state": {"method": "r²SCAN+rVV10", "program": "our DFT code", "energy_above_hull_meV_per_atom": 4, "magnetic_order": "none"}, "notes_on_the_results": {"notes": ["VASP then ran HSE06 on five of the defect's structures and on the perfect cell, with the atoms held. Those are the states that were stable in r²SCAN or might become so, and the hybrid hasn't tested any other charge. The valence-band top is the perfect cell's highest level, moved by r²SCAN's step from its k-point to the true top, and the gap of 2.8 eV is HSE06's by our DFT code.", "The study in r²SCAN has these doubts. The closed shell at a charge of +1 came out unstable beside a stable open one, from whose structure it wasn't started. So a lower form or spin of it may have been missed, and its energy and levels aren't settled. The hybrid ran only on its structures, so a level beside a charge of +1 isn't settled here either.", "As the Fermi level rises through the gap, the defect's charge seems to go from +2 to 0, then −1. (+2/0) isn't settled, and came out 1.12 eV above the valence-band top and 1.72 eV below the conduction-band bottom. It takes more than one electron at once (negative U), and there the charge +1 lies 0.35 eV higher. (0/−1) lies 1.87 eV above the valence-band top and 0.97 eV below the conduction-band bottom.", "Counting from the valence-band top, the study from r²SCAN+rVV10's energies, in the same gap, has (+2/0) at 0.87 eV; (0/−1) at 1.76 eV. Not all of that study's levels are settled.", "At a charge of −1, it has 6 Ba at 2.94 to 3.03 Å, where S had 6 Ba at 3.22 to 3.28 Å. At a charge of 0, with one unpaired electron and 93% of the atoms' spin on one N, it has 6 Ba at 3.07 to 3.22 Å, where S had 6 Ba at 3.22 to 3.28 Å. At a charge of +2, with one unpaired electron and 75% of the atoms' spin on one N, it has 1 S at 1.65 Å and 2 Ba at 2.59 Å, where S had 6 Ba at 3.22 to 3.28 Å (of which 4 Ba are now 4.45 to 5.92 Å away), and lies 2.9 Å off the site.", "At a charge of +3, HSE06 leaves a force of 1.5 eV/Å, net of any in the perfect cell, on an atom of a localised state that misses being stable by 0.27 eV, so that state might gain up to some tenths of an eV by relaxing.", "At a charge of +2 it has moved so far that it is really an interstitial beside a vacancy. Only the nearest neighbours are listed, so longer bonds may be left out.", "HSE06 often makes so wide a gap too narrow, by a few tenths of an eV or, in the widest, by over 2 eV, so levels may lie further from one edge or both than is given, and one just inside the true gap may be missed."], "on_the_method": {"known_error": "Only two deep acceptors' levels were checked, which were 0.06 and 0.13 eV deeper than measured."}}, "run_times": {"this_property": ["Our DFT code, r²SCAN single point, 2 runs (10 atoms): 9 s (25 k-points) and 16 s (120 k-points) on 4 vCPUs (AMD EPYC).", "Our DFT code, r²SCAN single point with band energies, 2 runs (10 atoms, 25 k-points): 10 s (bands at 13 k-points) and 20 s (bands at 59 k-points) on 4 vCPUs (AMD EPYC).", "Our DFT code, HSE06 single point with band energies (10 atoms, 25 k-points, bands at 4 k-points): 1.9 min on 16 vCPUs (Intel Xeon).", "Our DFT code, r²SCAN single point with band energies (10 atoms, 64 k-points, bands at 4 k-points): 31 s on 4 vCPUs (Intel Xeon).", "Our DFT code, r²SCAN DFPT Γ-point phonons, permittivity and Born charges with their ground state (10 atoms, 40 k-points, further k-points of its own for the field's response): 61 s on 16 vCPUs (Intel Xeon).", "pydefect, finite-size charge corrections, 24 runs: 2 to 3 s each on 4 vCPUs, summing to 57 s.", "Its runs, timed or not, include those on the perfect crystal, and the semilocal search for the defect's structures."]}}